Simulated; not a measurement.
{"material": "amorphous Ti₀.₇Hf₀.₃O₁.₇₁N₀.₁₉ on 4H-SiC", "family": "amorphous insulators on GaN and silicon carbide", "design": {"channel": "4H-SiC", "host": "Ti", "guest": "Hf", "share": 0.3, "nitrogen": 0.1}, "what": "one cell of amorphous Ti₀.₇Hf₀.₃O₁.₇₁N₀.₁₉", "formula": "Hf11Ti25N6O63", "method": "Quenched from the melt with the learned potential PET-MAD, which also gave the vibrations, and relaxed with its cell in r²SCAN (our DFT code). The gap with vibrations is from one snapshot, so its difference from the gap at rest is noisy. A gap is at Γ. It passes over one filled level for every 20 anions, and up to as many empty ones that are spread over fewer than ten atoms. The number of empty levels that are passed over is 3 in r²SCAN, 0 in HSE06, and in dielectric-dependent PBE0 0 at rest and 0 in the snapshot. So those four gaps may not all end on the same level. With no empty level passed over in each, and the same filled ones, the gaps would be 2.81, 3.87, 4.17 and 4.18 eV. Our DFT code is version 0.2.0, and VASP is version 6.6.1, in our patched build r10. PET-MAD gives forces in two ways, as the gradient of its energy and by a quicker direct prediction, which needn't agree with it. This cell was quenched with the gradient, and the glasses in the method's own check against measurements with the direct forces. The optical permittivity is from r²SCAN in VASP.", "check_against_measurements": {"summary": "Barriers for holes were compared with 18 photoemission values from three groups, mostly of simple oxides on GaN. A change of insulator within one group's values was 0.63 eV off, against 1.03 eV for predicting no change, but among the metal oxides alone it was hardly better than predicting no change. Barriers for electrons failed the same check (1.6 eV off, no better than no change), and oxynitrides, the interface's own dipole and the other properties are unchecked.", "properties": {"barrier for holes": {"bar": "missed, with an error in a change of 0.63 eV, where 0.5 was allowed and predicting no change gives 1.03", "least_change_taken_as_resolved": "0.65 eV"}}, "failed": {"barrier for electrons": "an error in a change of 1.63 eV, against a bar of 0.50 and 1.60 for predicting no change"}}, "known_limit": "Against 12 measured cases on GaN and SiC, ten of this method's conduction edges were within about 0.8 eV, as often high as low. MgO's was about 3 eV too low, and that of an oxide of Al and Ti 1.5 eV too high. So a change in the barrier for electrons between insulators was no better than predicting none.", "caveats": ["By our own rule, a cell is partly crystallised if its cations' strongest Bragg peak is over half a perfect crystal's. Glassy ones have 0.15 to 0.4 of it, and some lie between.", "The hybrid's gaps of these glasses can miss those of real films by about 2 eV either way. Silica's is 9.9 eV against a measured 8.9 (Afanas'ev and Stesmans, 2000), and MgO's barriers on GaN are 2.3 eV for holes and 0.1 for electrons, against a measured 1.2 and 2.8 (Supardan and colleagues, 2019)."], "quench_ps": 15.0, "partly_crystallised": false, "density_g_cm3": 5.355, "optical_permittivity_zz": 5.055, "gap_ev": {"r2scan": 3.022, "hse06": 3.874, "dielectric_dependent_pbe0": 4.172, "dielectric_dependent_pbe0_with_vibrations": 4.179}, "cations": {"Hf": {"anions_around": 6.636, "median_bond_angstrom": 2.124}, "Ti": {"anions_around": 5.68, "median_bond_angstrom": 1.94}}, "largest_force_left_ev_angstrom": 0.047, "structure_from_learned_potential": {"lattice_angstrom": [[11.063, 0.0, 0.0], [0.0, 11.063, 0.0], [0.0, 0.0, 11.063]], "sites_fractional": [["O", 0.6762, 0.9067, 0.2367], ["Hf", 0.9755, 0.2951, 0.4629], ["Ti", 0.2319, 0.8718, 0.3814], ["Ti", 0.2902, 0.5357, 0.067], ["Hf", 0.0178, 0.2298, 0.764], ["Hf", 0.2489, 0.0988, 0.5489], ["O", 0.1451, 0.2532, 0.1923], ["O", 0.7624, 0.0162, 0.0643], ["O", 0.558, 0.9174, 0.6992], ["N", 0.1136, 0.9837, 0.4515], ["O", 0.2579, 0.0426, 0.2799], ["O", 0.0082, 0.4295, 0.0702], ["O", 0.8571, 0.2452, 0.0699], ["Ti", 0.2354, 0.366, 0.3234], ["O", 0.3019, 0.4806, 0.6976], ["Ti", 0.4334, 0.6042, 0.7451], ["Hf", 0.7181, 0.9067, 0.5811], ["Ti", 0.1317, 0.5813, 0.4188], ["Hf", 0.9276, 0.5011, 0.2155], ["Ti", 0.1351, 0.4925, 0.6962], ["O", 0.9183, 0.6394, 0.0801], ["O", 0.1613, 0.1137, 0.7065], ["O", 0.0679, 0.5742, 0.568], ["O", 0.2834, 0.844, 0.7864], ["N", 0.5761, 0.6469, 0.84], ["Hf", 0.4353, 0.3439, 0.6547], ["Ti", 0.1265, 0.3108, 0.0361], ["O", 0.2639, 0.3915, 0.0015], ["O", 0.5934, 0.3059, 0.5209], ["Ti", 0.7161, 0.2906, 0.1692], ["O", 0.8178, 0.3392, 0.5575], ["O", 0.244, 0.0285, 0.9978], ["O", 0.0534, 0.4073, 0.8363], ["O", 0.3746, 0.2369, 0.5234], ["O", 0.9519, 0.1527, 0.5981], ["Ti", 0.5756, 0.0516, 0.0266], ["O", 0.022, 0.6436, 0.2871], ["Ti", 0.034, 0.7621, 0.137], ["Ti", 0.549, 0.0759, 0.7634], ["O", 0.2098, 0.7256, 0.4376], ["O", 0.5252, 0.6155, 0.3413], ["O", 0.2431, 0.4977, 0.217], ["N", 0.5963, 0.3691, 0.2906], ["Ti", 0.735, 0.6855, 0.8018], ["Ti", 0.2066, 0.7523, 0.9071], ["O", 0.1563, 0.2233, 0.4252], ["O", 0.3329, 0.9358, 0.5162], ["O", 0.5963, 0.8351, 0.4568], ["O", 0.4622, 0.5506, 0.1022], ["Ti", 0.4991, 0.2413, 0.3838], ["O", 0.4538, 0.0791, 0.9086], ["O", 0.3962, 0.8506, 0.2916], ["O", 0.4762, 0.0283, 0.1573], ["O", 0.2599, 0.4708, 0.4459], ["O", 0.3716, 0.2815, 0.2911], ["Ti", 0.8063, 0.1463, 0.9503], ["O", 0.5737, 0.2538, 0.7424], ["Ti", 0.1121, 0.1127, 0.2909], ["Ti", 0.5389, 0.931, 0.3214], ["O", 0.5272, 0.5037, 0.638], ["O", 0.7488, 0.4742, 0.1584], ["O", 0.6295, 0.216, 0.046], ["Ti", 0.589, 0.5379, 0.2153], ["O", 0.6737, 0.0642, 0.8667], ["O", 0.0167, 0.049, 0.1545], ["N", 0.0814, 0.8474, 0.9818], ["O", 0.9401, 0.0672, 0.89], ["O", 0.8433, 0.5669, 0.8289], ["O", 0.6493, 0.686, 0.1183], ["O", 0.1663, 0.8385, 0.2195], ["Hf", 0.9917, 0.5591, 0.929], ["Ti", 0.7402, 0.8238, 0.0743], ["Ti", 0.9557, 0.0075, 0.5155], ["O", 0.7193, 0.5527, 0.4518], ["O", 0.8479, 0.3628, 0.3297], ["O", 0.828, 0.2498, 0.7968], ["O", 0.0551, 0.4263, 0.3517], ["O", 0.7222, 0.1609, 0.2673], ["N", 0.4288, 0.716, 0.6228], ["O", 0.8158, 0.9589, 0.4244], ["O", 0.0741, 0.3455, 0.6238], ["O", 0.1128, 0.6333, 0.8074], ["O", 0.9485, 0.136, 0.3616], ["Ti", 0.7109, 0.3977, 0.4268], ["Hf", 0.5031, 0.7053, 0.9971], ["Hf", 0.8333, 0.0211, 0.2466], ["Ti", 0.7248, 0.2431, 0.6613], ["O", 0.34, 0.7913, 0.0315], ["O", 0.3402, 0.2717, 0.798], ["O", 0.8909, 0.8486, 0.1703], ["O", 0.3479, 0.6183, 0.9], ["N", 0.1246, 0.1907, 0.9204], ["O", 0.7109, 0.7287, 0.6362], ["Ti", 0.0683, 0.0209, 0.995], ["Hf", 0.3179, 0.9364, 0.137], ["O", 0.1501, 0.6327, 0.0381], ["O", 0.5805, 0.875, 0.0077], ["Hf", 0.5752, 0.6568, 0.5114], ["O", 0.6917, 0.0889, 0.6265], ["Ti", 0.2854, 0.13, 0.842], ["Ti", 0.392, 0.8736, 0.6642], ["O", 0.7843, 0.7935, 0.9175], ["O", 0.5246, 0.079, 0.3917], ["O", 0.8918, 0.913, 0.6321], ["O", 0.3783, 0.0626, 0.6979]]}, "structure_after_r2scan": {"lattice_angstrom": [[10.878, 0.103, 0.199], [0.103, 11.33, 0.002], [0.199, 0.002, 10.702]], "sites_fractional": [["O", 0.6717, 0.9184, 0.2347], ["Hf", 0.9701, 0.3005, 0.465], ["Ti", 0.2244, 0.8652, 0.3861], ["Ti", 0.2901, 0.5383, 0.0776], ["Hf", 0.0222, 0.2346, 0.7708], ["Hf", 0.2636, 0.0968, 0.5385], ["O", 0.1466, 0.2566, 0.1969], ["O", 0.7633, 0.0119, 0.058], ["O", 0.5637, 0.9135, 0.7025], ["N", 0.1076, 0.9888, 0.4545], ["O", 0.2573, 0.0422, 0.2862], ["O", 0.9995, 0.4326, 0.0847], ["O", 0.8582, 0.2162, 0.0992], ["Ti", 0.2429, 0.3542, 0.3307], ["O", 0.314, 0.4769, 0.6989], ["Ti", 0.4441, 0.5955, 0.7443], ["Hf", 0.72, 0.9023, 0.5772], ["Ti", 0.1372, 0.5772, 0.412], ["Hf", 0.9098, 0.5118, 0.2307], ["Ti", 0.1418, 0.4896, 0.6923], ["O", 0.9076, 0.6465, 0.0879], ["O", 0.1655, 0.1237, 0.6981], ["O", 0.0712, 0.5759, 0.571], ["O", 0.2792, 0.8462, 0.7855], ["N", 0.5862, 0.6393, 0.8395], ["Hf", 0.4455, 0.342, 0.6465], ["Ti", 0.1266, 0.3187, 0.0384], ["O", 0.268, 0.3983, 0.009], ["O", 0.5971, 0.2899, 0.5097], ["Ti", 0.7134, 0.2996, 0.1629], ["O", 0.8097, 0.3573, 0.5637], ["O", 0.2428, 0.0214, 0.987], ["O", 0.0618, 0.4065, 0.8472], ["O", 0.3729, 0.2414, 0.5215], ["O", 0.9291, 0.1653, 0.6083], ["Ti", 0.5777, 0.0407, 0.0236], ["O", 0.0207, 0.6463, 0.2912], ["Ti", 0.0298, 0.7627, 0.1439], ["Ti", 0.5558, 0.0759, 0.7522], ["O", 0.2122, 0.7186, 0.4363], ["O", 0.503, 0.6139, 0.35], ["O", 0.2386, 0.501, 0.2342], ["N", 0.5931, 0.3796, 0.2893], ["Ti", 0.7456, 0.6827, 0.7957], ["Ti", 0.2065, 0.7485, 0.9049], ["O", 0.1522, 0.2235, 0.4285], ["O", 0.3271, 0.9233, 0.5182], ["O", 0.5946, 0.833, 0.4535], ["O", 0.4632, 0.5558, 0.1067], ["Ti", 0.5192, 0.2255, 0.3686], ["O", 0.4577, 0.0794, 0.9069], ["O", 0.3914, 0.8467, 0.2871], ["O", 0.4682, 0.0307, 0.1571], ["O", 0.254, 0.4562, 0.4585], ["O", 0.3826, 0.2766, 0.2854], ["Ti", 0.7996, 0.1493, 0.9523], ["O", 0.5834, 0.2503, 0.7386], ["Ti", 0.1079, 0.1136, 0.2908], ["Ti", 0.5283, 0.9308, 0.3236], ["O", 0.5447, 0.5011, 0.6159], ["O", 0.746, 0.4647, 0.1363], ["O", 0.6396, 0.2173, 0.0356], ["Ti", 0.5901, 0.5441, 0.2243], ["O", 0.6813, 0.0621, 0.86], ["O", 0.0197, 0.0467, 0.1553], ["N", 0.0793, 0.8456, 0.9822], ["O", 0.9461, 0.0758, 0.883], ["O", 0.8532, 0.5656, 0.8256], ["O", 0.6485, 0.6914, 0.1291], ["O", 0.1606, 0.8428, 0.2233], ["Hf", 0.993, 0.5575, 0.9369], ["Ti", 0.7462, 0.8206, 0.0795], ["Ti", 0.9486, 0.0183, 0.5187], ["O", 0.728, 0.5613, 0.3859], ["O", 0.8356, 0.3537, 0.3242], ["O", 0.8278, 0.2591, 0.8099], ["O", 0.0398, 0.4338, 0.3591], ["O", 0.6816, 0.1654, 0.2787], ["N", 0.4375, 0.7127, 0.6286], ["O", 0.8166, 0.9639, 0.4192], ["O", 0.0674, 0.35, 0.6259], ["O", 0.1185, 0.6277, 0.8097], ["O", 0.9398, 0.1446, 0.3632], ["Ti", 0.7023, 0.4043, 0.4234], ["Hf", 0.5059, 0.7054, 0.9996], ["Hf", 0.822, 0.0401, 0.2417], ["Ti", 0.7424, 0.2356, 0.6607], ["O", 0.3388, 0.7898, 0.0318], ["O", 0.3488, 0.2689, 0.7957], ["O", 0.8883, 0.8564, 0.1764], ["O", 0.3535, 0.6193, 0.9005], ["N", 0.1296, 0.1945, 0.928], ["O", 0.7251, 0.7238, 0.6234], ["Ti", 0.0666, 0.0179, 0.9889], ["Hf", 0.3132, 0.9365, 0.1338], ["O", 0.1474, 0.6346, 0.0469], ["O", 0.5792, 0.8739, 0.0073], ["Hf", 0.583, 0.6585, 0.5052], ["O", 0.6928, 0.0847, 0.617], ["Ti", 0.2899, 0.1326, 0.8394], ["Ti", 0.3964, 0.8698, 0.6649], ["O", 0.7872, 0.7904, 0.9143], ["O", 0.4982, 0.0664, 0.4103], ["O", 0.8916, 0.9171, 0.6346], ["O", 0.3849, 0.0583, 0.6903]]}, "run_times": ["r²SCAN and HSE06 on the channel's crystal in our DFT code (8 atoms): 8 s on 16 vCPUs (Intel Xeon).", "melt and quench of the insulator on the channel with PET-MAD, 10 runs (275 atoms): 586 to 1,307 s each on 16 vCPUs (AMD EPYC, Intel Xeon).", "r²SCAN relaxation of the stack in our DFT code, 10 runs (371 atoms): 174 to 463 s each on 16 vCPUs (AMD EPYC, Intel Xeon).", "melt, quench and vibrations of the glass with PET-MAD, on its energy's gradient, 6 runs (105 atoms): 2,500 to 2,729 s each on 4 vCPUs (Intel Xeon).", "r²SCAN relaxation of the glass in our DFT code, 6 runs (105 atoms): 163 to 326 s each on 16 vCPUs (AMD EPYC).", "levels of the glass in our DFT code, once with HSE06 and twice with dielectric-dependent PBE0, 6 runs (105 atoms): 352 to 493 s each on 16 vCPUs (AMD EPYC)."]}